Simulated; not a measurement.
{"formula": "InBr3", "space_group": "R-3", "property": "point defect", "of": {"defect": "Zn on In's site"}, "method": {"name": "HSE06 supercell at one k-point, with the atoms held where r²SCAN+rVV10 left them after a search in PBEsol, and corrected for its size", "program": "VASP 6.6.1, with our DFT code for the band gap and the permittivities, and pydefect 0.10.1 for the correction"}, "notes": ["Charges from +1 to −1 were calculated, in a supercell of 48 atoms whose images lie 12.0 Å apart. There, at one mean-value k-point, away from Γ, VASP relaxed eleven defect structures with PBEsol, and then, with r²SCAN+rVV10, the best at each charge that the defect held. A relaxation stops, often at its first step in the second functional, once it is predicted to gain under 4 meV more in the first or 8 meV in the second, and that gain is counted. One that runs out of steps may have up to 50 meV left. The size correction (after Kumagai and Oba) uses a static permittivity of 4.3 to 8.5 by axis.", "This Zn has no valence electron left to give once the defect's charge is −1, so at +1 the further holes are on the host's atoms. Only the nearest neighbours are listed, so longer bonds may be left out.", "The remaining notes are on the crystal's structure and ground state.", "The gap of a halide in r²SCAN+rVV10 is typically 25 to 35% too narrow, by our tests."], "caution": "Some of these results are doubtful; see the notes after them.", "structure": {"cell": {"a": 6.721, "c": 18.9}, "sites": [["In", "6c", 0, 0, 0.1662], ["Br", "18f", 0.0011, 0.3467, 0.418]], "relaxed_in": "r²SCAN+rVV10", "starting_structure": "a calculated one from the Open Quantum Materials Database"}, "values": {"host_band_gap_eV": 3.81, "stable_charges": [1, -1], "further_charges_may_be_stable": true, "transition_levels": [{"charges": "+1/-1", "above_valence_band_eV": 0.97, "below_conduction_band_eV": 2.84}]}, "ground_state": {"method": "r²SCAN+rVV10", "program": "our DFT code", "energy_above_hull_meV_per_atom": 0, "magnetic_order": "none"}, "notes_on_the_results": {"notes": ["VASP then ran HSE06 on three of the defect's structures and on the perfect cell, with the atoms held. Those are the states that were stable in r²SCAN or might become so, and the hybrid hasn't tested any other charge. The valence-band top is the perfect cell's highest level, moved by r²SCAN's step from its k-point to the true top, and the gap of 3.8 eV is HSE06's by our DFT code.", "As the Fermi level rises through the gap, the defect's charge goes from +1 to −1. (+1/−1) lies 0.97 eV above the valence-band top and 2.84 eV below the conduction-band bottom. It takes more than one electron at once, but there the charge 0 lies 0.03 eV higher, so near that a negative U isn't shown.", "Counting from the valence-band top, the study from r²SCAN+rVV10's energies, in the same gap, has (+1/0) at 0.68 eV; (0/−1) at 0.92 eV.", "At a charge of −1, it has 6 Br at 2.59 to 2.64 Å, where In had 6 Br at 2.69 Å. At a charge of +1, it has 4 Br at 2.41 to 2.53 Å, where In had 6 Br at 2.69 Å (of which 2 Br are now 3.33 to 3.35 Å away), and lies 0.6 Å off the site, and one Br atom has moved 1.2 Å off its site, and two Br have formed a bond of 2.31 Å.", "HSE06 often makes so wide a gap too narrow, by a few tenths of an eV or, in the widest, by over 2 eV, so levels may lie further from one edge or both than is given, and one just inside the true gap may be missed."], "on_the_method": {"known_error": "Only two deep acceptors' levels were checked, which were 0.06 and 0.13 eV deeper than measured."}}, "run_times": {"this_property": ["Our DFT code, r²SCAN single point, 2 runs (8 atoms): 6 s (50 k-points) and 9 s (196 k-points) on 4 vCPUs (Intel Xeon).", "Our DFT code, r²SCAN single point with band energies, 4 runs (8 atoms): from 6 s (50 k-points, bands at 18 k-points) to 8 s (50 k-points, bands at 41 k-points) on 4 vCPUs (Intel Xeon), summing to 27 s.", "Our DFT code, HSE06 single point with band energies (8 atoms, 25 k-points, bands at 5 k-points): 52 s on 16 vCPUs (Intel Xeon).", "Our DFT code, r²SCAN DFPT Γ-point phonons, permittivity and Born charges with their ground state (8 atoms, 50 k-points, further k-points of its own for the field's response): 34 s on 16 vCPUs (Intel Xeon).", "pydefect, finite-size charge corrections, 12 runs: 2 to 4 s each on 4 vCPUs, summing to 31 s.", "Its runs, timed or not, include those on the perfect crystal, and the semilocal search for the defect's structures."]}}